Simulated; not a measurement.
{"formula": "Sc2Fe2C3", "space_group": "C2/m", "property": "orbital make-up of the electronic states", "method": {"name": "r²SCAN, with Löwdin's projections of the states", "program": "our DFT code", "known_error": "In our tests on 61 crystals, our DFT code and VASP agreed within 0.05 eV on a centre and 1 point on a share nine times in ten, but another choice of orbitals often changes a share by 10 to 60% of itself, and typically moves a centre by 0.1 eV, or by 0.3 for an early metal's d and 0.7 for a metal's p."}, "notes": ["Our DFT code projects the states on free atoms' orbitals, made orthogonal by Löwdin's method, and our own script averages over energy, so counts and shares are approximate.", "A shell's centre is the mean energy of the middle 80% of its filled states, over all its element's atoms, and its marks are the means around their 10% and 90% points. Its count includes its share of the bonds, so a formally empty shell has one too.", "Energies are from the Fermi level, and states are counted down to −12 eV, or −17 for Sc 3d and C 2p. A shell may have gaps between its marks, so its centre is a mean and needn't be a level. Weight in a distant band can pull a mark far out, and the centre too.", "Densities of states are of both spins, and are converged to about 5%, except beside narrow peaks and in dips. Those at the Fermi level are averaged over about 0.1 eV, so beside a steep edge they take in its tail.", "The rest of the states lies in shells that aren't named, such as most elements' outer s, or in no orbital, as between the atoms. Most metals' empty p shells aren't projected on, so their neighbours' counts and shares take in part of that weight.", "The d shell of Sc is wide enough to take in part of the neighbours' states, so its weight in the filled states and at the Fermi level can be too high.", "The remaining notes are on the crystal's structure and ground state.", "r²SCAN puts the magnetic metals Cr, Fe and Co too low in energy beside many of their compounds, so one that has been made can seem unstable, most of all where that element is among its competing phases.", "r²SCAN can give a metal moments that are too large, or that the real one lacks, and can choose the wrong order."], "caution": "The crystal's structure or ground state is in some doubt; see the notes after the results.", "values": {"filled_shells": {"Sc 3d": {"electrons_per_atom": 1.8, "centre_eV": null, "lower_mark_eV": null, "upper_mark_eV": -0.6}, "Fe 3d": {"electrons_per_atom": 6.6, "centre_eV": -3.05, "lower_mark_eV": -5.7, "upper_mark_eV": -0.8}, "C 2p": {"electrons_per_atom": 3.4, "centre_eV": -3.92, "lower_mark_eV": -5.7, "upper_mark_eV": -1.6}}, "states_at_the_fermi_level_per_eV_per_atom": 0.24, "mean_states_per_eV_per_atom_in_ranges_from_the_fermi_level": {"−1.5 to 0 eV": 0.48, "−0.3 to 0 eV": 0.39, "0 to 0.3 eV": 0.43, "0 to 1.5 eV": 0.55}, "shares_at_the_fermi_level_percent": {"Fe 3d": 53, "Sc 3d": 24, "C 2p": 18, "the rest": 5}, "states_at_the_fermi_level_per_eV_per_atom_of_its_element": {"Sc 3d": 0.2, "Fe 3d": 0.45, "C 2p": 0.1}}, "structure": {"cell": {"a": 10.523, "b": 3.159, "c": 5.329, "beta": 114.92}, "sites": [["Sc", "4i", 0.3924, 0, 0.1623], ["Fe", "4i", 0.1646, 0, 0.3257], ["C", "2a", 0, 0, 0], ["C", "4i", 0.2347, 0, 0.7177]], "relaxed_in": "r²SCAN", "starting_structure": "a calculated one, made by putting other elements into a structure from the Materials Project or the Crystallography Open Database and relaxing it with the learned potential PET-OMat"}, "ground_state": {"method": "r²SCAN", "program": "our DFT code", "energy_above_hull_meV_per_atom": 86, "magnetic_order": "antiferromagnetic"}, "notes_on_the_results": {"notes": ["Part of Sc 3d lies far down, among the s bands, which pull its lower mark down to −9.1 eV, and can pull its centre too, which comes out at −3.10 eV, so neither is given as a value.", "Within 1.5 eV of the Fermi level the density of states, per eV and atom and averaged over about 0.1 eV, is highest (0.73) at +0.35 eV. Within 1.5 eV of the Fermi level it is lowest (0.24) at the Fermi level.", "The remaining notes are on the crystal's structure and ground state.", "In its magnetic order, a distortion shifts atoms by up to 0.01 Å, which is averaged out in the structure that is given."]}, "run_times": {"this_property": ["Our DFT code, r²SCAN single point with density of states (28 atoms, 168 k-points, 1,001-point k-mesh for the density of states, spin-polarised): 3.0 min on 16 vCPUs (AMD EPYC)."]}}